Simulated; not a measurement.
{"formula": "TiSn7O16", "space_group": "Immm", "property": "point defect", "of": {"defect": "interstitial O"}, "method": {"name": "r²SCAN supercell at one k-point, searched from several starting structures in PBEsol, corrected for its size, and set against HSE06's band edges", "program": "VASP 6.6.1, with our DFT code for the band edges and the permittivity, and pydefect 0.10.1 for the correction", "known_error": "This sort of defect wasn't checked systematically, but donors' levels deeper than 0.1 eV were 0.4 eV from measured ones on average, and anion vacancies' 0.6 eV; formation energies were 0.5 eV off for Schottky and Frenkel pairs, nearly all in halides, and a like calculation of neutral oxygen vacancies was 0.8 eV off."}, "notes": ["Charges from 0 to −2 were calculated, in a supercell of 96 atoms whose images lie 9.5 Å apart. There, at one mean-value k-point, away from Γ, VASP relaxed nine defect structures with PBEsol, and then, with r²SCAN, the best at each charge that the defect held. A relaxation stops, often at its first step in the second functional, once it is predicted to gain under 4 meV more in the first or 8 meV in the second, and that gain is counted. One that runs out of steps may have up to 50 meV left. The size correction (after Kumagai and Oba) uses a static permittivity of 13.3 to 18.1 by axis.", "O₂ is taken as no richer than at 1000 K and 1 bar, and all else is at 0 K.", "The remaining notes are on the crystal's structure and ground state.", "The gap in r²SCAN is typically 20 to 30% too narrow, by our tests."], "structure": {"cell": {"a": 6.7, "b": 6.708, "c": 12.692}, "sites": [["Ti", "2a", 0, 0, 0], ["Sn", "2c", 0.5, 0.5, 0], ["Sn", "4i", 0, 0, 0.2474], ["Sn", "4j", 0.5, 0, 0.1236], ["Sn", "4j", 0.5, 0, 0.3757], ["O", "4e", 0.2988, 0, 0], ["O", "4f", 0.1955, 0.5, 0], ["O", "8l", 0, 0.1904, 0.1189], ["O", "8l", 0, 0.1944, 0.374], ["O", "8m", 0.3058, 0, 0.2499]], "relaxed_in": "r²SCAN", "starting_structure": "an ordered model of a disordered alloy, made by putting other elements into a structure from the Materials Project or the Crystallography Open Database and relaxing it with the learned potential PET-OMat"}, "values": {"host_band_gap_eV": 3.39, "stable_charges": [0, -2], "further_charges_may_be_stable": true, "transition_levels": [{"charges": "0/-2", "above_valence_band_eV": 3.06, "below_conduction_band_eV": 0.32}], "formation_energy_with_fermi_level_at_valence_band_top_eV": {"0": 3.33, "-1": 6.68, "-2": 9.46}, "formation_energy_with_fermi_level_in_mid_gap_eV": 3.33, "growth_for_these_energies": {"favours_the_defect": "most", "chemical_potentials_from_elements_at_0_K_eV": {"O": -1.1}, "in_equilibrium_with": ["the phases into which the crystal would decompose, in its place", "O₂ gas at 1000 K and 1 bar"]}, "opposite_growth": {"chemical_potentials_from_elements_at_0_K_eV": {"O": -2.8}, "in_equilibrium_with": ["the phases into which the crystal would decompose, in its place", "elemental Sn", "solid TiO₂ from the Materials Project"], "adds_to_formation_energy_eV": 1.7}, "capture_of_a_carrier": {"charge_before": -2, "captures": "hole", "zero_phonon_line_eV": 2.78, "relaxation_energy_eV": 1.52, "mean_phonon_energy_meV": 40, "huang_rhys_factor": 37.6, "classical_barrier_to_nonradiative_capture_eV": 0.26, "emission_peak_if_radiative_eV": 1.26, "emission_width_at_300_K_eV": 0.72}}, "ground_state": {"method": "r²SCAN", "program": "our DFT code", "energy_above_hull_meV_per_atom": 15, "magnetic_order": "none"}, "notes_on_the_results": {"notes": ["Aligned by the mean electrostatic potential, HSE06's valence-band top lies 0.86 eV below r²SCAN's, and its conduction-band bottom 0.18 eV above r²SCAN's, whose gap is 2.35 eV with the supercell's settings. These values leave out spin–orbit coupling, which hardly changes the ground state's gap. Unless it is said below, a deep level stays put while those edges move, so its depth changes by that edge's shift.", "The level (0/−2) takes more than one electron at once (negative U), and there the charge −1 lies 0.29 eV higher.", "At a charge of −2, it has 4 Sn at 2.12 to 2.58 Å and 4 O at 2.36 to 2.49 Å. At a charge of 0, it has 1 O at 1.50 Å.", "These energies put the crystal 15 meV per atom above its competing phases of other formulas, which is within the functional's error, so it is taken as level with them, which narrows the chemical potentials' range or fixes them. From its element at 0 K, whatever else that would form, it costs 1.10 eV less.", "At a charge of −2 the defect can capture a hole from the valence-band top, which frees 2.78 eV. The atoms then move, by 4.6 amu^½ Å in mass-weighted distance, and give 1.52 eV to phonons, so the emission peaks at 1.26 eV. Of that relaxation, 0.27 eV is the correction for the cell's size, mostly for the ions' polarisation beyond it. The motion and its forces are only those within the cell. By the forces that set off that motion, the phonons' mean energy is 40 meV, and so the Huang–Rhys factor is 38. That makes the band 0.58 eV wide at half its height in the cold, and 0.72 eV at 300 K. The two states' parabolas cross 0.26 eV up, which is the classical barrier to capture without light. Any error in HSE06's gap passes into these energies. This capture is at the level (−1/−2), 2.78 eV above the valence-band top and 0.61 eV below the conduction-band bottom. That isn't among the levels above, since the state at a charge of −1 misses being stable by 0.29 eV where it comes nearest. In that state, with one unpaired electron and 84% of the atoms' spin on two O, it has 2 O at 2.04 to 2.38 Å and 2 Sn at 2.08 to 2.18 Å, and one O atom has moved 0.8 Å away from it. Stiff modes rule the phonons' mean energy, so the Huang–Rhys factor is a lower bound. The hole is taken from its band's edge, though by this method it first traps itself in this crystal, by 0.30 eV, which would lower the zero-phonon line by as much. In our tests in GaN, this method's emission peaks were 0.15 to 0.9 eV too low.", "No run was made at a positive charge, since the search stops where PBEsol shows no level of the defect's own for more holes, so such a state isn't ruled out.", "By this method, the last electron at a charge of −2 is bound hardly more deeply, if at all, than one that traps itself in the perfect crystal, which gains 0.21 eV with its self-interaction avoided. So it may belong or pass to the host, and that charge may not be stable. Each charge's spin was chosen in PBEsol, at a k-point that splits degenerate levels, so a higher one may be the true one. Only its likeliest places were calculated, so a lower one may have been missed. Only the nearest neighbours are listed, so longer bonds may be left out. In such a compound of Ti, HSE06's gap may be too wide as well as too narrow, and the levels' depths err with it. The edges' error also passes into the formation energies of charged states, and of those with a shallow or localised carrier."]}, "run_times": {"this_property": ["Our DFT code, r²SCAN single point (24 atoms, 32 k-points): 19 s on 4 vCPUs (Intel Xeon).", "Our DFT code, HSE06 single point (24 atoms, 32 k-points): 62 s on 16 vCPUs (AMD EPYC).", "Our DFT code, r²SCAN single point with band energies (24 atoms, 75 k-points, bands at 4 k-points): 23 s on 4 vCPUs (Intel Xeon).", "Our DFT code, r²SCAN DFPT Γ-point phonons, permittivity and Born charges with their ground state (24 atoms, 72 k-points, further k-points of its own for the field's response): 95 s on 16 vCPUs (AMD EPYC).", "pydefect, finite-size charge corrections, 15 runs: 2 to 13 s each on 4 vCPUs, summing to 67 s.", "Its runs, timed or not, include those on the perfect crystal, and any on an element, but not those behind its hull of competing phases."]}}